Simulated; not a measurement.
{"material": "FeNi on SiGe(110)", "family": "metallic compounds on silicon and germanium", "design": {"semiconductor": "SiGe", "face": "(110)", "contact": "FeNi"}, "name": "FeNi on SiGe(110)", "semiconductor": "SiGe", "semiconductor_face": "(110)", "contact": "FeNi", "contact_structure": "relaxed from COD 9010017", "contact_space_group": "P4/mmm", "spin": "parallel moments", "terminating_element": null, "segregated_element": null, "method": "Periodic cells of alternating semiconductor and contact, each with two interfaces and its own orientation of the contact, which takes the strain. The learned potential PET-MAD chose each cell's endings and arrangement. Our DFT code then relaxed all but the semiconductor's middle in r²SCAN (PAW, 480 eV). A barrier joins r²SCAN's Fermi level to the bulk's HSE06 band edges through the electrostatic potential in that middle, with spin–orbit coupling in the valence edge. It and the interface energy are means of the cell's two interfaces. The interface energy is against the bulk semiconductor and the strained contact, whose strain energy is the learned potential's, at the chemical potentials given, which are in the middle of any range that is left free, and against the pure element for any added atoms. That with no reservoir has each cell at the potentials that favour it least, of those that the two crystals allow. A relaxation has settled once its forces are under 0.12 eV/Å and the next step promises under 0.03 eV, or once they are under 0.35 eV/Å and two steps have gained under 0.03 eV.", "check_against_measurements": {"summary": "This method failed its comparison with measurements on such contacts. Against published barriers of 12 compound contacts on Si and Ge, half of them sputtered nitrides and most with one reading, it was 0.30 eV off (root mean square). The difference between two contacts was 0.36 eV off, which is worse than the 0.26 eV of predicting none, and had the right sign in only 7 of 18 pairs that differ by 0.2 eV or more. Three of the nitrides, including the worst miss, had an amorphous layer at the interface, which the calculation lacks, but it fails without them too. SiGe and interface energies are unchecked. So these values are this method's, and aren't known to be a real contact's.", "properties": {}}, "notes": ["every interface is clean and at 0 K; the search lets the outer 3 to 4 Å of each crystal mix, which for a reactive metal can take up most or all of the contact, as that may be only 11 Å thick", "the search is short and can miss the lowest arrangement, and the barriers have no image lowering or band bending", "the k-mesh is shifted to leave out the zone's centre, so states at a band's very edge aren't sampled; a negative barrier means that the Fermi level lies in the band, and its size is rough", "VASP supplied the band edges' small steps from the k-mesh to the true extrema, and the spin–orbit shift", "the learned potential has no spin; in r²SCAN the moments were set parallel and no other order was tried, though the real crystal may be antiferromagnetic or nonmagnetic", "SiGe is an ordered crystal, which stands for the alloy with equal parts"], "caution": "Some of these results are doubtful; see the notes after them.", "electron_barrier_eV": 0.82, "hole_barrier_eV": 0.21, "hse06_band_gap_eV": 1.03, "interface_energy_J_per_m2": 1.76, "interface_energy_with_no_reservoir_J_per_m2": 1.82, "values_are": "means over the cells", "cells_without_a_result": 0, "barrier_standard_error_eV": 0.14, "barrier_standard_error_is": "from the 0.14 eV by which such a contact's cells usually scatter", "chemical_potentials_against_the_elements_eV": {"Si": 0.01, "Ge": 0.01, "Fe": -0.1, "Ni": -0.1}, "cells": [{"contact_face": "(111)", "contact_strains_percent": [4.1, -0.9], "area_angstrom2": 43.5, "formula": "Fe27Ge23Ni24Si26", "electron_barrier_eV": 0.82, "hole_barrier_eV": 0.21, "interface_energy_J_per_m2": 1.76, "depth_of_the_deepest_atom_whose_bonding_differs_from_the_bulks_angstrom": 5.9, "k_mesh": [4, 4, 1], "largest_force_eV_per_angstrom": 0.766, "relaxation_settled": false, "thickest_mixed_layer_angstrom": 3.6, "contact_atoms": 51, "contact_atoms_over_3.6_angstrom_from_the_semiconductors": 19, "structure_from_the_learned_potential": {"lattice_angstrom": [[3.921, 5.545, 0.0], [-3.921, 5.545, 0.0], [-0.377, 0.358, 33.577]], "species": ["Fe", "Fe", "Fe", "Ni", "Ni", "Ni", "Fe", "Fe", "Fe", "Ni", "Ni", "Ni", "Si", "Fe", "Fe", "Si", "Si", "Ge", "Fe", "Si", "Ge", "Fe", "Ge", "Si", "Fe", "Si", "Ge", "Si", "Si", "Ge", "Ge", "Si", "Si", "Ge", "Ge", "Si", "Si", "Ge", "Ge", "Si", "Si", "Ge", "Ge", "Si", "Si", "Ge", "Ge", "Si", "Si", "Ge", "Ge", "Si", "Si", "Ge", "Ge", "Ge", "Si", "Ge", "Si", "Si", "Ge", "Si", "Ni", "Ni", "Fe", "Ge", "Si", "Fe", "Ni", "Ge", "Fe", "Si", "Fe", "Ni", "Ni", "Ni", "Fe", "Fe", "Fe", "Ni", "Ni", "Ni", "Fe", "Fe", "Fe", "Ni", "Ni", "Ni", "Fe", "Fe", "Fe", "Ni", "Ni", "Ni", "Fe", "Fe", "Fe", "Ni", "Ni", "Ni"], "cartesian_positions_angstrom": [[1.519, 7.292, -14.298], [-2.644, 5.69, -13.483], [1.408, 3.933, -13.957], [-0.313, 9.517, -13.039], [-0.29, 5.546, -13.481], [-0.385, 1.861, -13.042], [-1.851, 3.696, -12.964], [-2.016, 7.64, -12.704], [1.894, 5.669, -12.615], [0.392, 7.473, -12.05], [-4.032, 5.608, -11.321], [0.321, 3.863, -11.677], [-1.296, 9.129, -11.083], [-1.484, 5.692, -11.089], [-1.438, 1.957, -10.264], [-2.776, 3.784, -10.898], [-3.065, 7.46, -10.676], [0.812, 5.847, -10.377], [-0.055, 7.886, -9.449], [-0.773, 4.038, -9.606], [2.982, 5.42, -9.043], [1.47, 3.612, -9.147], [-1.81, 6.464, -8.766], [1.747, 8.08, -8.079], [0.07, 1.407, -7.627], [-0.868, 8.748, -7.464], [-0.03, 3.841, -7.34], [-4.092, 5.168, -6.175], [-0.102, 5.6, -5.801], [-1.989, 7.094, -5.976], [1.969, 6.847, -5.904], [-1.96, 8.317, -3.921], [-1.96, 2.772, -3.921], [0.0, 9.703, -3.921], [0.0, 4.158, -3.921], [0.0, 0.0, -1.96], [0.0, 5.545, -1.96], [-1.96, 6.931, -1.96], [1.96, 6.931, -1.96], [-1.96, 8.317, 0.0], [-1.96, 2.772, 0.0], [0.0, 9.703, 0.0], [0.0, 4.158, 0.0], [-3.921, 5.545, 1.96], [0.0, 5.545, 1.96], [-1.96, 6.931, 1.96], [1.96, 6.931, 1.96], [1.96, 2.772, 3.921], [-1.96, 2.772, 3.921], [0.0, 9.703, 3.921], [0.0, 4.158, 3.921], [-3.95, 5.512, 5.886], [0.006, 5.601, 5.863], [-2.015, 6.894, 5.835], [1.987, 6.982, 5.962], [0.066, 9.519, 7.749], [-2.034, 8.332, 7.72], [-0.002, 4.307, 7.84], [-1.818, 2.632, 8.139], [-4.96, 4.787, 9.723], [-3.085, 7.225, 10.178], [0.438, 6.19, 9.459], [-1.032, 7.927, 9.667], [-1.392, 5.36, 10.493], [-1.524, 1.522, 10.186], [-2.786, 3.446, 10.803], [-2.215, 11.097, 11.762], [0.075, 7.155, 11.715], [-3.77, 5.438, 11.512], [-4.094, 9.193, 11.861], [-1.665, 8.955, 11.871], [-1.616, 5.698, 12.688], [-1.683, 1.998, 12.866], [0.501, 5.793, 13.677], [0.545, 9.245, 13.165], [-3.204, 7.291, 12.946], [-1.008, 10.976, 13.706], [-1.019, 7.589, 13.915], [-1.126, 3.927, 14.229], [-2.753, 5.67, 14.676], [-2.657, 9.197, 14.3], [1.108, 7.782, 14.97], [-0.604, 5.913, 15.775], [-0.523, 9.442, 15.382], [-4.413, 7.368, 15.0], [-2.281, 4.129, 16.404], [-2.242, 7.624, 16.122], [-2.166, 11.151, 15.773], [0.02, 7.843, 17.09], [-3.909, 5.832, 16.792], [-3.874, 9.328, 16.391], [-1.806, 6.042, 17.891], [-1.705, 9.582, 17.465], [-5.475, 7.54, 17.15], [-3.382, 4.243, 18.506], [-3.395, 7.704, 18.383], [0.535, 5.731, 17.837], [-1.103, 8.043, 19.063], [-5.083, 5.953, 18.872], [-1.026, 3.884, 18.562]]}, "structure_relaxed_in_r2scan": {"lattice_angstrom": [[3.921, 5.545, 0.0], [-3.921, 5.545, 0.0], [0.086, 0.202, 34.143]], "species": ["Fe", "Fe", "Fe", "Ni", "Ni", "Ni", "Fe", "Fe", "Fe", "Ni", "Ni", "Ni", "Si", "Fe", "Fe", "Si", "Si", "Ge", "Fe", "Si", "Ge", "Fe", "Ge", "Si", "Fe", "Si", "Ge", "Si", "Si", "Ge", "Ge", "Si", "Si", "Ge", "Ge", "Si", "Si", "Ge", "Ge", "Si", "Si", "Ge", "Ge", "Si", "Si", "Ge", "Ge", "Si", "Si", "Ge", "Ge", "Si", "Si", "Ge", "Ge", "Ge", "Si", "Ge", "Si", "Si", "Ge", "Si", "Ni", "Ni", "Fe", "Ge", "Si", "Fe", "Ni", "Ge", "Fe", "Si", "Fe", "Ni", "Ni", "Ni", "Fe", "Fe", "Fe", "Ni", "Ni", "Ni", "Fe", "Fe", "Fe", "Ni", "Ni", "Ni", "Fe", "Fe", "Fe", "Ni", "Ni", "Ni", "Fe", "Fe", "Fe", "Ni", "Ni", "Ni"], "cartesian_positions_angstrom": [[1.331, 7.328, -14.388], [-2.743, 5.717, -13.882], [1.251, 3.888, -14.145], [-0.375, 9.487, -13.268], [-0.419, 5.587, -13.57], [-0.414, 1.899, -13.256], [-1.824, 3.665, -13.005], [-2.03, 7.606, -12.741], [1.852, 5.744, -12.667], [0.323, 7.511, -12.067], [-3.978, 5.676, -11.518], [0.305, 3.935, -11.73], [-1.309, 9.218, -11.209], [-1.48, 5.79, -11.159], [-1.519, 2.017, -10.338], [-2.822, 3.866, -10.96], [-3.148, 7.532, -10.679], [0.784, 5.883, -10.34], [-0.045, 8.011, -9.475], [-0.812, 4.091, -9.635], [3.081, 5.424, -9.143], [1.457, 3.661, -9.194], [-1.818, 6.583, -8.8], [1.771, 8.09, -8.082], [0.043, 1.425, -7.616], [-0.897, 8.788, -7.458], [-0.05, 3.854, -7.368], [-4.111, 5.18, -6.147], [-0.114, 5.59, -5.797], [-1.977, 7.108, -5.984], [1.944, 6.853, -5.898], [-1.96, 8.317, -3.921], [-1.96, 2.772, -3.921], [0.0, 9.703, -3.921], [0.0, 4.158, -3.921], [0.0, 0.0, -1.96], [0.0, 5.545, -1.96], [-1.96, 6.931, -1.96], [1.96, 6.931, -1.96], [-1.96, 8.317, 0.0], [-1.96, 2.772, 0.0], [0.0, 9.703, 0.0], [0.0, 4.158, 0.0], [-3.921, 5.545, 1.96], [0.0, 5.545, 1.96], [-1.96, 6.931, 1.96], [1.96, 6.931, 1.96], [1.96, 2.772, 3.921], [-1.96, 2.772, 3.921], [0.0, 9.703, 3.921], [0.0, 4.158, 3.921], [-3.97, 5.527, 5.857], [0.002, 5.597, 5.839], [-2.015, 6.879, 5.822], [1.972, 6.99, 5.948], [0.053, 9.539, 7.721], [-2.041, 8.327, 7.691], [-0.002, 4.292, 7.818], [-1.837, 2.684, 8.089], [-4.909, 4.832, 9.733], [-3.077, 7.265, 10.131], [0.427, 6.142, 9.459], [-1.009, 7.968, 9.651], [-1.399, 5.412, 10.571], [-1.537, 1.554, 10.14], [-2.809, 3.501, 10.849], [-2.179, 11.145, 11.776], [0.034, 7.149, 11.767], [-3.759, 5.545, 11.58], [-3.988, 9.286, 11.852], [-1.518, 9.008, 11.926], [-1.656, 5.726, 12.784], [-1.638, 2.052, 12.83], [0.577, 5.776, 13.731], [0.627, 9.314, 13.268], [-3.205, 7.387, 13.112], [-0.966, 11.0, 13.836], [-0.974, 7.646, 14.039], [-1.034, 3.928, 14.274], [-2.684, 5.684, 14.819], [-2.614, 9.24, 14.564], [1.239, 7.738, 15.043], [-0.498, 5.904, 15.841], [-0.408, 9.456, 15.574], [-4.31, 7.408, 15.291], [-2.089, 4.071, 16.528], [-2.095, 7.595, 16.317], [-2.085, 11.165, 16.024], [0.171, 7.784, 17.213], [-3.75, 5.79, 17.032], [-3.707, 9.289, 16.756], [-1.524, 5.95, 18.055], [-1.504, 9.521, 17.75], [-5.378, 7.5, 17.506], [-3.168, 4.118, 18.695], [-3.144, 7.645, 18.625], [0.773, 5.659, 18.267], [-0.854, 7.851, 19.379], [-4.82, 5.853, 19.23], [-0.833, 3.81, 18.975]]}}], "notes_on_the_results": {"notes": ["the relaxation of cell 1 stopped before it had settled, so those values aren't a fully relaxed interface's", "in its cell the two crystals have mixed, so the interface isn't abrupt: the barrier there is that of the mixed layer found, and not of the contact's own crystal and face, and the interface energy includes the heat of that reaction, as far as this thin cell and short search let it go", "the search could add or remove atoms at the chemical potentials given, as if from a reservoir, and the interface energy includes what that gained; had the two crystals been their only source, with pure elements left over, the same cells would give 1.82 J/m², or less if those elements reacted in turn", "the learned potential has this contact's own cell up to 4% from r²SCAN's, so its choice of cells, and the strain energy that the interface energy rests on, are less sure"]}, "run_times": ["structure search with the learned potential PET-MAD, 8 runs (100 to 241 atoms): 751 to 2,166 s each on 16 vCPUs (AMD EPYC).", "r²SCAN relaxation in our DFT code (100 atoms): 5,220 s on 16 vCPUs (AMD EPYC).", "r²SCAN single point in our DFT code (100 atoms): 3,766 s on 16 vCPUs (AMD EPYC)."]}